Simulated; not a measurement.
{"formula": "LiNbFeGe", "space_group": "F-43m", "property": "Bader charges", "method": {"name": "r²SCAN, with Bader's analysis of the density", "program": "our DFT code", "known_error": "In our tests on over 100 crystals, our DFT code's and VASP's mean charges of an element differed by 0.01 e in the median, and by about 0.3 e at most, in perchlorates, where our DFT code's match a calculation with all the electrons."}, "notes": ["A Bader charge is not an oxidation state: in a salt it's usually smaller, and in an alloy it also counts how the atoms share the space.", "Our own script averages the atoms' charges, and gives any maximum of the density on a bond between two like atoms of a non-metal or metalloid to those atoms.", "The remaining notes are on the crystal's structure and ground state.", "r²SCAN puts the magnetic metals Cr, Fe and Co too low in energy beside many of their compounds, so one that has been made can seem unstable, most of all where that element is among its competing phases.", "In an intermetallic compound, boride, carbide or silicide of a transition metal, the gap in r²SCAN can be too wide as well as too narrow."], "values": {"mean_charges_e": {"Li": 0.82, "Nb": 0.81, "Fe": -0.76, "Ge": -0.87}, "mean_basin_volumes_Å3": {"Li": 2.7, "Nb": 15.2, "Fe": 14.2, "Ge": 18.3}}, "structure": {"cell": {"a": 5.865}, "sites": [["Li", "4a", 0, 0, 0], ["Nb", "4c", 0.25, 0.25, 0.25], ["Fe", "4b", 0.5, 0.5, 0.5], ["Ge", "4d", 0.75, 0.75, 0.75]], "relaxed_in": "r²SCAN", "starting_structure": "a calculated one from the Open Quantum Materials Database"}, "ground_state": {"method": "r²SCAN", "program": "our DFT code", "energy_above_hull_meV_per_atom": 132, "magnetic_order": "none"}, "run_times": {"this_property": ["Our DFT code, r²SCAN single point with Bader charges (4 atoms, 9×9×9 k-mesh): 7 s on 4 vCPUs (Intel Xeon)."]}}